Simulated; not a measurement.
{"formula": "Cu3V2O8", "space_group": "P-1", "property": "a calculation that gave no result", "of": {"calculation": "a search for hops corrected by DFT", "settings": {"ion": "Cu", "by": "interstitial", "directions": 3}}, "method": {"name": "a search for hops corrected by DFT, for the crystal as relaxed in r²SCAN", "program": "UPET 0.3.1, and the DFT code"}, "notes": ["Those differ slightly, which adds to the error of any difference between the runs, and can by itself fail a check.", "The remaining notes are on the crystal's structure and ground state.", "r²SCAN can choose the wrong magnetic order, or give one to a crystal that really has none."], "caution": "The crystal's structure or ground state is in some doubt; see the notes after the results.", "structure": {"cell": {"a": 5.079, "b": 5.415, "c": 6.501, "alpha": 69.46, "beta": 87.89, "gamma": 68.81}, "sites": [["Cu", "1a", 0, 0, 0], ["Cu", "2i", 0.2636, 0.1872, 0.329], ["V", "2i", 0.3668, 0.3421, 0.7853], ["O", "2i", 0.1374, 0.6698, 0.6518], ["O", "2i", 0.2282, 0.1975, 0.0325], ["O", "2i", 0.3106, 0.6444, 0.167], ["O", "2i", 0.3796, 0.1396, 0.6222]], "relaxed_in": "r²SCAN", "starting_structure": "a measured one from the Crystallography Open Database"}, "ground_state": {"method": "r²SCAN", "program": "dft", "energy_above_hull_meV_per_atom": 7, "magnetic_order": "antiferromagnetic"}, "notes_on_the_results": {"notes": ["No barrier is given for interstitial Cu in all three directions, since DFT didn't settle the saddle in 10 steps from the learned potential's structure. The search ran in the learned potential PET-OMat, in a supercell of 104 atoms that repeats every 10.8 Å, with the crystal's lattice held. The interstitial is made by adding Cu²⁺, against a uniform background charge. As the potential relaxes it in this supercell, without DFT, the interstitial can rest in several forms. Form A is at (0.06, 0.04, 0.57), with 3 O at 1.84 to 2.00 Å and 3 Cu at 2.65 to 2.75 Å. Form B, which is 0.08 eV higher, is a pair of Cu atoms 3.02 Å apart that share one Cu1 site. Form C, which is 0.17 eV higher, is at (0.10, 0.75, 0.39), with 3 O at 1.87 to 2.18 Å and 3 Cu at 2.59 to 2.92 Å. Form D, which is 0.41 eV higher, is a pair of Cu atoms 2.61 Å apart that share one Cu2 site. In r²SCAN, form B is the lowest, and form A is 0.16 eV higher and form D is 0.50 eV higher. Energies are counted from the interstitial's lowest form, and the potential's values, in the same supercell, are in brackets. Those values, all of the potential's other figures below and the lengths of the hops come from structures that the potential relaxed and DFT didn't. The potential's figures are counted from its own lowest form, which it puts 0.08 eV below the one that is lowest in r²SCAN. The interstitial's hops calculated in r²SCAN are one from form C to form D, in which 2 atoms move together, by 1.38 and 1.13 Å, with its saddle at 0.60 eV (0.45); one from form A to form A, in which 2 atoms move together, by 3.22 and 1.97 Å, at 0.80 eV (0.54); one from form A to form D, in which 2 atoms move together, by 1.68 and 1.40 Å, at 1.05 eV (0.56). DFT's steps broke off before they had settled the saddle at 1.05 eV, so that energy is only the last step's, and is no result. The potential's own energies, on structures that it relaxed and DFT didn't, give 0.55 eV in this supercell. DFT has no energy for the saddle that limits the path, so none of its figures counts as a value. For such a defect a potential can be much farther from DFT than for a simple ion in a salt. In the supercell the potential has 0.29 eV for the saddle that limits its own easiest path, and on the same structures, with no atom moved, a second potential, MACE-MPA-0, has 0.28 eV.", "The remaining notes are on the crystal's structure and ground state.", "Another structure of this formula, a measured one (COD 9015127) in space group P2_1/c, lies 5 meV per atom below the crystal.", "Without a U, the gap in r²SCAN of a compound with moments on an open d shell can be several times too narrow."]}, "run_times": {"this_calculation": ["The learned potential PET-OMat, relaxations and nudged elastic bands for an interstitial's hops, then single points of the smaller cell in MACE-MPA-0 (105 atoms, at least 28 paths, minima and saddles relaxed again with 313 atoms): 1.7 h on 16 vCPUs (AMD EPYC).", "The learned potential PET-OMat, finite-difference Hessian to precondition DFT's steps, 6 runs (105 atoms): 93 s to 1.9 min each on 4 vCPUs (AMD EPYC), summing to 10 min.", "r²SCAN single point, 26 runs (105 atoms, 1 k-point, spin-polarised, charged cell): 22 s to 1.9 min each on 16 vCPUs (AMD EPYC), summing to 15 min.", "r²SCAN single point, 3 runs (105 atoms, 1 k-point, spin-polarised, charged cell): 95 s to 1.8 min each on 16 vCPUs (AMD EPYC), summing to 5.0 min.", "Together these used 33 vCPU-hours."]}}